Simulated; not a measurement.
{"formula": "Ca2ZnRhO5", "space_group": "Cmc2_1", "property": "magnetic ground state among collinear orders", "method": {"name": "r²SCAN", "program": "dft", "known_error": "On oxides and halides that come out as metals without a U in our tests, it told rightly whether a magnet has a net moment or is an antiferromagnet in 25 of 44, and gave moments to 32 of 38 that have no magnetic order. Its competing phases and elements may have used one too. Put on one zero, their energies agreed within 0.13 meV per atom in nine of ten, but about one magnetic run in fifty ended in another state."}, "notes": ["The moments are spins alone, and a site's is that within a sphere whose radius is about 0.4 of its atom's shortest bond. That holds only a third to three quarters of a 4d or 5d ion's spin.", "A label such as O1 counts that element's sites, in the structure's order.", "Without a U, r²SCAN can turn an insulating oxide or halide with moments into a metal.", "r²SCAN can give a metal moments that are too large, or that the real one lacks, and can choose the wrong order."], "caution": "Some of these results are doubtful; see the notes after them.", "values": {"magnetic_order": "ferromagnetic", "kind_of_order_is_decided_in_this_method": false, "net_moment_μB_per_formula_unit": 1.0, "magnetisation_T": 0.11, "site_moments_μB": {"Rh": 0.47, "O1": 0.06, "O2": 0.06, "O3": 0.14, "O4": 0.07, "O5": 0.06}, "spin_polarisation_at_fermi_level_percent": -100, "whole_band_gap_of_the_insulating_spin_eV": 1.77, "list_of_orders": [{"order": "parallel spins", "energy_meV_per_magnetic_atom": 0}, {"order": "spins opposed in none of the Rh–Rh pairs at 3.19 Å, half at 5.03 Å and none at 7.07 Å", "energy_meV_per_magnetic_atom": 1.9}, {"order": "spins opposed in none of the Rh–Rh pairs at 3.19 Å, all at 5.03 Å and all at 7.07 Å", "energy_meV_per_magnetic_atom": 3.4}, {"order": "spins opposed in none of the Rh–Rh pairs at 3.19 Å, all at 5.03 Å and none at 7.07 Å", "energy_meV_per_magnetic_atom": 3.6}, {"order": "spins opposed in all of the Rh–Rh pairs at 3.19 Å, half at 5.03 Å and half at 7.07 Å (0.3 μB on Rh)", "energy_meV_per_magnetic_atom": 42}]}, "structure": {"cell": {"a": 3.194, "b": 13.784, "c": 9.401}, "sites": [["Ca", "4a", 0, 0.1175, 0], ["Ca", "4a", 0, 0.1236, 0.4198], ["Zn", "4a", 0, 0.4846, 0.2296], ["Rh", "4a", 0, 0.221, 0.7002], ["O", "4a", 0, 0.0785, 0.6716], ["O", "4a", 0, 0.2791, 0.0651], ["O", "4a", 0, 0.2873, 0.3323], ["O", "4a", 0, 0.369, 0.7024], ["O", "4a", 0, 0.4974, 0.4354]], "relaxed_in": "r²SCAN", "starting_structure": "a calculated one from the Alexandria database"}, "ground_state": {"method": "r²SCAN", "program": "dft", "energy_above_hull_meV_per_atom": 47}, "notes_on_the_results": {"notes": ["By their coarse meshes of k-points, the list's energies can be several meV off.", "The polarisation is averaged over about 0.1 eV, and is negative since it favours the minority spin.", "The magnetic order is undecided, since the lowest states are too close to rank with confidence. The values are for one of them.", "This is the lowest state found from ten collinear starts. The list's distances and energies, per Rh, are from rougher runs with fewer k-points, on the structure relaxed from parallel spins. The list leaves out further states, from +4.2 up.", "It is a half-metal, with its gap in the majority spin.", "The ground state leaves out spin–orbit coupling, which is strong on Rh, and can change or remove the moments, and with them the order and any gap."]}}